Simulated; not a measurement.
{"formula": "La2Rh4Bi3Sb", "space_group": "P-4m2", "property": "magnetic ground state among collinear orders", "method": {"name": "r²SCAN", "program": "dft", "known_error": "On metals with no moment on V to Ni or in an f shell in our tests, it told rightly whether a magnet has a net moment or is an antiferromagnet in 4 of 7, gave moments to 7 of 18 that have no magnetic order, and made weak magnets' moments several times too large. Its competing phases and elements may have used any of our builds. Put on one zero, their energies agreed within 0.13 meV per atom in nine of ten, but about one magnetic run in fifty ended in another state."}, "notes": ["The moments are spins alone, and a site's is that within a sphere whose radius is about 0.4 of its atom's shortest bond.", "A label such as Rh1 counts that element's sites, in the structure's order.", "The values with spin–orbit coupling rest on a further run, with no atom moved and the spins started along c. All the others leave it out.", "The polarisation is averaged over about 0.1 eV.", "The magnetic orders were compared without spin–orbit coupling, which is strong on Rh, and can change which is lowest."], "caution": "Some of these results are doubtful; see the notes after them.", "structure": {"cell": {"a": 4.676, "c": 10.596}, "sites": [["La", "2g", 0, 0.5, 0.2464], ["Rh", "1a", 0, 0, 0], ["Rh", "1b", 0.5, 0.5, 0], ["Rh", "2g", 0, 0.5, 0.6185], ["Bi", "1c", 0.5, 0.5, 0.5], ["Bi", "2g", 0, 0.5, 0.8682], ["Sb", "1d", 0, 0, 0.5]], "relaxed_in": "r²SCAN", "starting_structure": "a calculated one from the Alexandria database"}, "values": {"magnetic_order": "ferromagnetic", "kind_of_order_is_decided_in_this_method": false, "net_moment_μB_per_formula_unit": 0.96, "magnetisation_T": 0.048, "site_moments_μB": {"Rh1": 0.44, "Rh2": 0.44}, "spin_polarisation_at_fermi_level_percent": 1, "with_spin_orbit": {"sizes_of_spin_moments_μB": {"Rh": {"from": 0.0, "to": 0.43}}, "net_spin_moment_μB_per_formula_unit": 0.92}, "without_it_on_the_same_k_points": {"sizes_of_spin_moments_μB": {"Rh": {"from": 0.0, "to": 0.44}}, "net_spin_moment_μB_per_formula_unit": 0.96}, "list_of_orders": [{"order": "parallel spins", "energy_meV_per_magnetic_atom": 0}, {"order": "spins opposed in none of the Rh1–Rh2 pairs at 3.31 Å and all of the Rh1–Rh1 pairs at 10.60 Å", "energy_meV_per_magnetic_atom": 2.3}, {"order": "spins opposed in 1/4 of the Rh1–Rh2 pairs at 3.31 Å and none of the Rh1–Rh1 pairs at 10.60 Å (0.2 μB on Rh)", "energy_meV_per_magnetic_atom": 15.0}]}, "ground_state": {"method": "r²SCAN", "program": "dft", "energy_above_hull_meV_per_atom": 38}, "notes_on_the_results": {"notes": ["By their coarse meshes of k-points, the list's energies can be several meV off.", "The magnetic order is undecided, since the lowest states are too close to rank with confidence. One of them has opposed spins and no net moment, and the values are for another. DFT often gives a metal weak moments that the real one lacks, so this one's may not be real.", "This is the lowest state found from 11 collinear starts. The list's distances and energies, per magnetic atom, are from rougher runs with fewer k-points, on the structure relaxed from parallel spins. With the full k-points, and relaxed only where that promised a gain, the best other state lies 0.2 meV per magnetic atom higher. The list leaves out further states, from +18.6 up. The atoms that count as magnetic here are half of the Rh."]}}